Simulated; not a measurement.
{"formula": "V5Se4S4", "space_group": "C2/m", "property": "electric field gradients and quadrupole couplings", "method": {"name": "r²SCAN", "program": "dft", "known_error": "In our tests on 74 crystals, none a known magnet or with a U, 83 quadrupole couplings lay typically 10% from the measured ones, but small ones can be far off, and in four salts with nearly degenerate d orbitals Fe's Mössbauer splittings were mostly 1.6 to 3 times too large."}, "notes": ["The gradients are for atoms at rest. Vzz is the tensor's principal value of largest size. A coupling is the size of eQVzz/h, for the isotope's tabulated quadrupole moment Q (Stone, IAEA, INDC(NDS)-0833, 2021). A site's number counts its element's sites in the structure's order.", "The gradients are those of the magnetic state, whose order, uneven filling of the orbitals or slight distortion can give a site a gradient or an asymmetry that the structure's symmetry forbids. Where it makes a site's atoms differ, the largest is given. An NQR line leaves out the hyperfine field of that order, which would split it.", "The remaining notes are on the crystal's structure and ground state.", "r²SCAN can choose the wrong magnetic order, or give one to a crystal that really has none."], "caution": "Some of these results are doubtful; see the notes after them.", "structure": {"cell": {"a": 11.494, "b": 7.071, "c": 8.253, "beta": 133.52}, "sites": [["V", "2a", 0, 0, 0], ["V", "4h", 0, 0.2145, 0.5], ["V", "4i", 0.2441, 0, 0.9592], ["Se", "4i", 0.2235, 0, 0.6484], ["Se", "4i", 0.3058, 0, 0.3269], ["S", "8j", 0.0528, 0.2401, 0.8405]], "relaxed_in": "r²SCAN", "starting_structure": "a calculated one, made by putting other elements into a structure from the Materials Project or the Crystallography Open Database and relaxing it with the learned potential PET-OMat"}, "values": {"sites": {"V1": {"Vzz_1e21_V_per_m2": 3.03, "asymmetry": 0.29, "Vzz_axis": "at 56° to its shortest bond (to S)", "isotope": "51V", "quadrupole_coupling_size_MHz": 3.81, "highest_NQR_line_MHz": 0.809}, "V2": {"Vzz_1e21_V_per_m2": -2.42, "asymmetry": 0.94, "Vzz_axis": "at 39° to its shortest bond (to S)", "isotope": "51V", "quadrupole_coupling_size_MHz": 3.05, "highest_NQR_line_MHz": 0.59}, "V3": {"Vzz_1e21_V_per_m2": 2.9, "asymmetry": 0.32, "Vzz_axis": "at 83° to its shortest bond (to S)", "isotope": "51V", "quadrupole_coupling_size_MHz": 3.65, "highest_NQR_line_MHz": 0.773}, "Se1": {"Vzz_1e21_V_per_m2": -7.34, "asymmetry": 0.41}, "Se2": {"Vzz_1e21_V_per_m2": 2.88, "asymmetry": 0.55}, "S": {"Vzz_1e21_V_per_m2": 2.52, "asymmetry": 0.43, "isotope": "33S", "quadrupole_coupling_size_MHz": 4.24, "highest_NQR_line_MHz": 2.18}}}, "ground_state": {"method": "r²SCAN", "program": "dft", "energy_above_hull_meV_per_atom": 8, "magnetic_order": "ferromagnetic"}, "notes_on_the_results": {"notes": ["By Löwdin's projections, V1's d orbitals hold 3.67 electrons, and dxy + dx²−y² − (dxz + dyz)/2 − dz² is +0.25, with z along the axis of Vzz; V2's d orbitals hold 3.73 electrons, and dxy + dx²−y² − (dxz + dyz)/2 − dz² is −0.11, with z along the axis of Vzz; V3's d orbitals hold 3.71 electrons, and dxy + dx²−y² − (dxz + dyz)/2 − dz² is +0.17, with z along the axis of Vzz. These counts move charge from anions to cations, so they compare only between sites with like neighbours, and to about 0.03 electron. A positive imbalance makes Vzz more positive, but uneven p orbitals, which aren't counted, often outweigh it.", "Where the asymmetry is near 1, Vzz's sign and axis say little.", "The remaining notes are on the crystal's structure and ground state.", "Calculated moments can open a gap as narrow as this crystal's in one that is really a metal, as r²SCAN's do in TaSe₂, though a real gap may also be wider."]}, "run_times": {"this_property": ["r²SCAN single point with electric field gradients (13 atoms, 180 k-points, spin-polarised): 27 s on 16 vCPUs (AMD EPYC).", "r²SCAN single point (13 atoms, 180 k-points, spin-polarised): 29 s on 16 vCPUs (AMD EPYC).", "Together these used 15 vCPU-minutes."]}}